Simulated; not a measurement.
{"formula": "CrMn2", "space_group": "P6_3/mmc", "property": "relaxed structure and formation energy", "method": {"name": "r²SCAN", "program": "dft", "known_error": "On magnetic metals in our tests, it missed measured formation enthalpies by 0.08 eV per atom and volumes by 2% on average. Its competing phases and elements may have used any of our builds. Put on one zero, their energies agreed within 0.13 meV per atom in nine of ten, but about one magnetic run in fifty ended in another state."}, "notes": ["A learned potential took the relaxation's first steps, and DFT finished it. No distortion of lower symmetry was looked for, except any that an order of spins or orbitals brings, so the crystal may be unstable against one.", "The hull is built from a list of measured and predicted phases of these elements, in the same method. Most of those were relaxed by a learned potential and then loosely by DFT, which in a few left the potential's cell as it was.", "In our tests the cohesive energies of 22 transition metals missed by 0.4 eV per atom on average, and a compound carries its elements' errors in proportion.", "The states at the Fermi level are averaged over about 0.1 eV.", "A label such as Mn1 counts that element's sites, in the structure's order.", "The formation energy is relative to antiferromagnetic bcc Cr and antiferromagnetic δ-Mn (lower in r²SCAN than its usual form).", "r²SCAN puts the magnetic metals Cr, Fe and Co too low in energy beside many of their compounds, so one that has been made can seem unstable, most of all where that element is among its competing phases. In our tests, the formation energies of CoSb, Co₂P, Zr₂Co, HfCo₂, FeGe, FeSi and Cr₃Si lay about 0.1 to 0.2 eV per atom above measured ones, but those of Pt's alloys with Cr or Fe (CrPt₃, FePt, FePt₃ and Fe₃Pt) lay about as far below.", "r²SCAN can give a metal moments that are too large, or that the real one lacks, and can choose the wrong order.", "r²SCAN's large moments on Cr or Mn made several metals' volumes over 5% too large in our tests."], "caution": "Some of these results are doubtful; see the notes after them.", "structure": {"cell": {"a": 5.031, "c": 7.916}, "sites": [["Cr", "4f", "1/3", "2/3", 0.0668], ["Mn", "2a", 0, 0, 0], ["Mn", "6h", 0.8278, 0.6556, 0.25]], "relaxed_in": "r²SCAN", "before_relaxation": {"source": "a calculated one from the Open Quantum Materials Database", "space_group": "P6_3/mmc", "cell": {"a": 4.549, "c": 7.433}, "sites": [["Cr", "4f", "1/3", "2/3", 0.0664], ["Mn", "2a", 0, 0, 0], ["Mn", "6h", 0.8257, 0.6514, 0.25]]}}, "values": {"formation_energy_eV_per_atom": 0.193, "energy_above_hull_meV_per_atom": 193, "cohesive_energy_eV_per_atom": 3.12, "band_gap_eV": 0.0, "states_at_fermi_level_per_eV_per_atom": 0.59, "unenhanced_sommerfeld_coefficient_mJ_per_K2_per_mol_of_atoms": 1.38, "density_g_per_cm3": 6.2, "volume_Å3_per_atom": 14.46, "magnetic_order": "antiferromagnetic", "kind_of_order_is_decided_in_this_method": true, "net_moment_μB_per_formula_unit": 0.0, "dimensions_of_bonding": 3, "is_polar": false, "nearest_neighbours_Å": {"Mn–Mn": 2.43, "Cr–Mn": 2.87}, "neighbours": {"Cr": "12 Mn (3 at 2.87, 6 at 2.90 and 3 at 2.95 Å) and 4 Cr (1 at 2.90 and 3 at 3.09 Å)", "Mn1": "6 Mn at 2.48 Å and 6 Cr at 2.95 Å [icosahedron]", "Mn2": "6 Mn (2 at 2.43, 2 at 2.48 and 2 at 2.60 Å) and 6 Cr (2 at 2.87 and 4 at 2.90 Å) [icosahedron]"}, "lowest_mixture_of_other_formulas": [{"formula": "Mn", "share_of_atoms": 0.667}, {"formula": "Cr", "share_of_atoms": 0.333}], "energy_above_that_mixture_meV_per_atom": 193}, "notes_on_the_results": {"notes": ["No other structure of this formula was found to lie lower.", "In its magnetic order, a distortion strains the crystal by up to 0.3% and shifts atoms by up to 0.05 Å, which is averaged out in the structure that is given."]}, "run_times": {"relaxation_and_ground_state": ["The learned potential PET-OMat, first guess at the structure, which DFT may not use (12 atoms): 12 s on 4 vCPUs (AMD EPYC).", "r²SCAN single point, 2 runs (12 atoms, spin-polarised): 4.2 min (75 k-points) and 8.8 min (320 k-points, light settings) on 4 vCPUs (Intel Xeon).", "r²SCAN relaxation, 15 runs (spin-polarised): from 10 s (12 atoms, 320 k-points, 2 steps) to 5.5 min (12 atoms, 320 k-points, 20 steps) on 16 vCPUs, summing to 20 min.", "r²SCAN single point, 43 runs (12 atoms, spin-polarised, light settings): from 11 s to 61 s (both of those: 320 k-points) on 4 vCPUs, summing to 25 min.", "r²SCAN single point, 41 runs (spin-polarised): from 6 s to 71 s (both of those: 12 atoms, 320 k-points, light settings) on 16 vCPUs, summing to 18 min.", "r²SCAN single point with band energies (24 atoms, 240 k-points, bands at 137 k-points, spin-polarised): 2.0 min on 16 vCPUs (Intel Xeon).", "Together these used 13 vCPU-hours."]}}